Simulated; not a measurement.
{"formula": "CuTe", "space_group": "Pmmn", "property": "sound speeds, the Debye temperature, and rough estimates of the thermal conductivity", "method": {"name": "Christoffel's equation for sound, starting from the crystal as relaxed in r²SCAN", "program": "dft", "run_in": "r²SCAN", "by_quantity": ["Debye temperature, longitudinal speed of sound, transverse speed of sound: r²SCAN, from the elastic constants"], "in_general": "The elastic constants, from strained cells in the ground state's own method, give the speeds and the Debye temperature. Cahill's model gives the conductivity of a glass, and Slack's formula a rough one for the crystal, with no scattering calculated and the anharmonicity guessed from Poisson's ratio. In our test on 51 measured crystals, with r²SCAN's elastic constants, Slack's was typically off by a factor of 2.6, either way. The ground state's own program gives the stresses. Our own scripts fit the elastic constants to them, and apply the published formulas.", "caveats": ["r²SCAN has no long-range dispersion forces, so any speed that rests on contacts between neutral layers, chains or molecules is unsure."]}, "notes": ["r²SCAN has no long-range dispersion forces, so any speed that rests on contacts between neutral layers, chains or molecules is unsure."], "values": {"longitudinal_sound_speed_of_a_polycrystal_in_km/s": 2.26, "shear_sound_speed_of_a_polycrystal_in_km/s": 1.3, "Debye_mean_of_the_sound_speeds_in_km/s": 1.33, "highest_sound_speed_in_any_direction_in_km/s": 3.51, "lowest_sound_speed_in_any_direction_in_km/s": 0.93, "acoustic_impedance_of_a_polycrystal_in_MRayl": 14.9, "Debye_temperature_from_the_elastic_constants_in_K": 137, "least_lattice_thermal_conductivity_at_300_K_by_Cahill's_model_in_W/(m_K)": 0.32, "lattice_thermal_conductivity_at_300_K_by_Slack's_formula_in_W/(m_K)": null}, "structure": {"origin_choice": 2, "cell": {"a": 3.315, "b": 3.963, "c": 7.353}, "sites": [["Cu", "2a", 0.25, 0.25, 0.0297], ["Te", "2b", 0.25, 0.75, 0.2568]], "relaxed_in": "r²SCAN", "starting_structure": "a measured one from the Crystallography Open Database"}, "notes_on_the_results": {"notes": ["Sound, from the elastic constants by the DFT code's r²SCAN: in a polycrystal 2.26 km/s lengthwise and 1.30 in shear, from a bulk modulus of 18.8 GPa, a shear modulus of 11.1 GPa and a density of 6.57 g/cm³. Its acoustic impedance is 14.9 MRayl.", "The three waves' speeds in km/s are 2.31, 1.81 and 0.93 along a; 3.51, 1.81 and 1.07 along b; 1.57, 1.07 and 0.93 along c. Over all directions they range from 0.93 to 3.51.", "Debye temperature: 137 K, from a mean speed of 1.33 km/s, which is over the single crystal's directions and weights the slowest waves most.", "Cahill's model gives 0.32 W/(m K) at 300 K for the conductivity that its lattice would have as a glass, which is roughly the least that it could have.", "In r²SCAN it is a metal, whose electrons carry and scatter heat, so Slack's estimate is left out."]}, "run_times": {"this_calculation": ["r²SCAN relaxation in a fixed cell for the elastic constants, 6 runs (4 atoms, 4,180 k-points): from 77 s (5 steps) to 3.0 min (4 steps) on 16 vCPUs, summing to 11 min."]}}